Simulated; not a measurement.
{"formula": "Y4Pt3Ag", "space_group": "R-3m", "property": "Bader charges", "method": {"name": "r²SCAN, with Bader's analysis of the density", "program": "our DFT code", "known_error": "In our tests on over 100 crystals, our DFT code's and VASP's mean charges of an element differed by 0.01 e in the median, and by about 0.3 e at most, in perchlorates, where our DFT code's match a calculation with all the electrons."}, "notes": ["A Bader charge is not an oxidation state: in a salt it's usually smaller, and in an alloy it also counts how the atoms share the space.", "Our own script averages the atoms' charges, and gives any maximum of the density on a bond between two like atoms of a non-metal or metalloid to those atoms.", "Electrons between the atoms, as in an electride, count as an atom's unless the density has a maximum there.", "The values leave out spin–orbit coupling.", "The remaining notes are on the crystal's structure and ground state.", "The crystal lies 50 meV per atom above another structure of this formula, one built by analogy with a form of Gd₄Pt₃Ag, in space group Pm."], "structure": {"cell": {"a": 4.965, "c": 24.398}, "sites": [["Y", "6c", 0, 0, 0.1219], ["Y", "6c", 0, 0, 0.3719], ["Pt", "3a", 0, 0, 0], ["Pt", "6c", 0, 0, 0.2454], ["Ag", "3b", 0, 0, 0.5]], "relaxed_in": "r²SCAN", "starting_structure": "a calculated one from the Alexandria database"}, "values": {"mean_charges_e": {"Y": 1.72, "Pt": -1.95, "Ag": -1.02}, "mean_basin_volumes_Å3": {"Y": 15.0, "Pt": 29.7, "Ag": 24.7}}, "ground_state": {"method": "r²SCAN", "program": "our DFT code", "energy_above_hull_meV_per_atom": 50, "magnetic_order": "none"}, "run_times": {"this_property": ["Our DFT code, r²SCAN single point with Bader charges (8 atoms, 500 k-points): 21 s on 4 vCPUs (Intel Xeon)."]}}